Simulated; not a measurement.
{"fragment": "H2O", "formula": "H2O", "covered_by": "CO*, 14 in the cell, or 12.5 a nm²", "face": "Mo(110)", "about": "Part of a network of reactions for the thermal atomic layer deposition of Mo on itself. The slab was cut from the crystal at rev-vdW-DF2's lattice (a = 3.149 Å), and is 6.7 Å thick, with its lowest 50% of atoms held. In rev-vdW-DF2's tests of this slab with Cl, CO and an adatom, a finer k-mesh than the energies' moved an energy of adsorption by up to 0.03 eV (1.5%), a wider cell (where the site was the same) by 0.02 eV (0.8%), and more held layers by 0.02 eV (0.9%), where the percentages are of those energies' mean size. ", "method": "Plane-wave PAW DFT in our DFT code. rev-vdW-DF2 made the structures and vibrations, from starts that learned potentials proposed, and r²SCAN+rVV10, optB88-vdW and RPBE are single points on those structures. optB88-vdW is close kin to rev-vdW-DF2, so their agreement shows little. RPBE has no dispersion, so it binds large fragments too weakly, to the slab and to each other. A star marks what is adsorbed. Energies are electronic, with no zero-point energy unless they say so. PET-MAD ran with D3 dispersion. The slab is Mo64, with its lowest 32 atoms held, in a cell of 1.12 nm² by 25 Å, with a dipole correction. Its k-mesh is 2×2 shifted for structures and 3×3 for energies, which are extrapolated from a Gaussian smearing of 0.2 eV. Each energy had a search for lower electronic states. rev-vdW-DF2's also tested for a magnet, and the other methods have spin only where it found one. In a bond or a structure the slab's atoms are marked (s) and the layer's (l), and z is from the slab's highest atom under the layer alone. Atoms count as bonded within 1.22 times the sum of their covalent radii plus 0.1 Å, and hollows of different stacking aren't told apart. Wavenumbers are with the slab held still, so by the reduced mass the stretch of a bond to one of its atoms is too low, by up to about half where that atom is much the lighter. The layer is held still too, so the stretch of a heavy atom's bond to one of its light atoms can be several times too low. The layer's copies are spectators, and whatever the equation names is added to them. Every structure has that same count, which stay whole on the slab but are arranged anew, and its energy is taken against the layer alone, as its own search arranged it, which needn't be the lowest way. What is added can squeeze the spectators into the rest of a small cell, which can cost more than on a wide face at this coverage. Only a metal atom that is added, bare or in a complex, may bond to spectators, and not if one of its ligands is their like. Any other bond to one counts as another species, and so as another step. Whether such a layer would form, or last at a process's temperature, isn't tested here.", "the_layer_alone_in_rev-vdW-DF2": {"copies_by_their_bonds": {"C to 1 Mo": 6, "C to 2 Mo": 4, "C to 3 Mo": 4}}, "known_errors": ["Against 9 binding energies of H, O and small molecules on Ru, Rh and Ir, derived from measurements, the mean absolute error was 0.33 eV (29% of the mean size) in rev-vdW-DF2, 0.49 (43%) in r²SCAN+rVV10, 0.33 (29%) in optB88-vdW and 0.29 (25%) in RPBE. In rev-vdW-DF2, all of them were too strong. RPBE's error is mostly that of NH₃ and two alkanes, which it binds too weakly or not at all. In rev-vdW-DF2, 7 differences between them of over 0.2 eV (0.61 on average) were 25% off, and 100% had the right sign. So rev-vdW-DF2 missed our pass mark (0.2 eV and 25%, with differences under 50% off and 85% right in sign). Trends between faces are barely tested. No measured case had a halogen, a precursor or a large ligand, or was on Mo or a compound.", "That check is of clean faces. Among spectators only two values were checked, water's binding among O on Ru and CO's barrier to burning among O on Rh (with 0.44 of a layer, against the measured 0.5), and the mean absolute error was 0.18 eV (20% of the mean size) in rev-vdW-DF2, 0.33 (37%) in r²SCAN+rVV10, 0.18 (21%) in optB88-vdW and 0.27 (30%) in RPBE. These are too few for a pass.", "A lower arrangement may exist. A fragment that is no step's reactant has seldom had such a start.", "Of 161 random states and tops on covered faces, a search twice as long from another seed found one lower by over 0.1 eV for 29 (18%), by 1.12 eV at most, and only a higher one for 25. It found one for 1 of the 2 that had none.", "In 14 random cases with no spin in the narrower cells, VASP's r²SCAN+rVV10 gave the saddles' heights over their two ends within 0.008 eV of this program's on average (1.0% of their mean size), and 0.04 eV at worst."], "search": "The learned potential PET-MAD relaxed 72 starts, and then 32 changes to the lowest. Some were set aside, as two spectators came within bonding distance (1 start). Another learned potential relaxed the lowest again. DFT relaxed 5 of the proposed structures.", "reaction": "H2O(g) → H2O*", "its_energy_eV": {"covered": {"rev-vdW-DF2": -0.5, "r²SCAN+rVV10": -0.98, "optB88-vdW": -0.31, "RPBE": 0.77, "range": "1.75 eV, 273% of their mean size (0.67 eV without RPBE)", "signs": "differ, but only by RPBE's"}, "clean": {"rev-vdW-DF2": -0.68, "r²SCAN+rVV10": -0.79, "optB88-vdW": -0.69, "RPBE": -0.29}}, "rise_from_the_clean_face_eV": {"rev-vdW-DF2": 0.18, "r²SCAN+rVV10": -0.19, "optB88-vdW": 0.37, "RPBE": 1.06, "range": "1.25 eV, 278% of their mean size (0.56 eV without RPBE)", "signs": "differ"}, "in_rev-vdW-DF2": {"bonded": "O to 2 Mo", "bonded_on_the_clean_face": "O to 1 Mo", "bonds_to_the_slab_Å": {"O1–Mo(s)": [2.26, 2.46]}, "own_bonds_Å": {"O1–H2": 1.0, "O1–H3": 1.0}, "bader_charge_e": 0.07, "bader_charges_e": {"O1": -1.18, "H2": 0.63, "H3": 0.63}, "work_function_eV": {"the_layer_alone": 6.69, "with_it": 6.71}, "wavenumbers_cm-1": "266 292 331 606 712 808 1583 3133 3242", "to_the_nearest_spectators_Å": ["H3–O(l) 1.73", "H2–O(l) 1.82", "O1–C(l) 2.65"], "structure_Å": "O1 0.00 0.00 1.81; H2 0.70 0.13 2.51; H3 -0.78 -0.45 2.25; Mo(s) 0.72 -0.90 -0.14; Mo(s) -0.26 1.64 -0.01; O(l) -2.06 -1.61 2.29; O(l) 2.48 -0.11 2.78; C(l) -1.08 2.42 1.69"}, "run_times": ["a search for a fragment's layers with the learned potential PET-MAD (104 atoms): 2,762 s on 16 vCPUs (AMD EPYC).", "anneals by molecular dynamics, and relaxations with a learned potential, and not DFT (92 atoms): 118 s on one shared H100.", "relaxations with a learned potential, and not DFT, 2 runs (92 to 95 atoms): 1 to 2 s each on one shared H100.", "rev-vdW-DF2 relaxation of a slab in our DFT code, 9 runs (92 to 95 atoms): 68 to 374 s each on 16 vCPUs (AMD EPYC, Intel Xeon).", "rev-vdW-DF2 single point on a slab in our DFT code, with a search for lower electronic states, 5 runs (92 to 95 atoms): 38 to 755 s each on 16 vCPUs (AMD EPYC, Intel Xeon).", "a search for a fragment's poses with the learned potential PET-MAD (67 atoms): 46 s on 16 vCPUs (AMD EPYC).", "a search for a fragment's poses among spectators with the learned potential PET-MAD (95 atoms): 360 s on 16 vCPUs (AMD EPYC).", "r²SCAN+rVV10 single point on a slab in our DFT code, with a search for lower electronic states, 2 runs (92 to 95 atoms): 150 to 168 s each on 16 vCPUs (AMD EPYC).", "optB88-vdW single point on a slab in our DFT code, with a search for lower electronic states, 2 runs (92 to 95 atoms): 78 to 173 s each on 16 vCPUs (AMD EPYC, Intel Xeon).", "RPBE single point on a slab in our DFT code, with a search for lower electronic states, 2 runs (92 to 95 atoms): 54 to 57 s each on 16 vCPUs (AMD EPYC).", "rev-vdW-DF2 force constants of an adsorbate by finite differences in our DFT code (95 atoms): 762 s on 16 vCPUs (Intel Xeon)."]}